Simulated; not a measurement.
{"series": "Al(CH3)*, on the clean faces of conductors", "what_changes": "the face", "about": "These values are gathered from the members' own records, and the series may have further members that aren't given here. A pair of members is compared in the methods that have both. The methods disagree on it if two put it in opposite orders, each by more than any stated margin, and it's otherwise too close to tell if one is within that margin. Signs are counted likewise. A percentage is null where the mean size is within the margin. Agreement between methods doesn't show that they're right.", "quantities": [{"quantity": "the energy of Al(solid) + CH4(g) → Al(CH3)* + 0.5 H2(g), in eV", "methods_and_checks": ["Plane-wave PAW DFT. rev-vdW-DF2 made the structures and vibrations, from starts that learned potentials proposed, and r²SCAN+rVV10, optB88-vdW and RPBE are single points on those structures. optB88-vdW is close kin to rev-vdW-DF2, so their agreement shows little, and RPBE has no dispersion, so it binds large fragments too weakly. A star marks what is adsorbed. Each fragment is alone in its cell on a clean face, where a film that grows is crowded and rough. Energies are electronic, with no zero-point energy unless they say so. Against 9 binding energies of H, O and small molecules on Ru, Rh and Ir, derived from measurements, the mean absolute error was 0.33 eV (29% of the mean size) in rev-vdW-DF2, 0.49 (43%) in r²SCAN+rVV10, 0.33 (29%) in optB88-vdW and 0.29 (25%) in RPBE. In rev-vdW-DF2, all of them were too strong. RPBE's error is mostly that of NH₃ and two alkanes, which it binds too weakly or not at all. In rev-vdW-DF2, 7 differences between them of over 0.2 eV (0.61 on average) were 25% off, and 100% had the right sign. So rev-vdW-DF2 missed our pass mark (0.2 eV and 25%, with differences under 50% off and 85% right in sign). Trends between faces are barely tested. No measured case had a halogen, a precursor or a large ligand, or was on Mo or a compound. In all 26 whole reactions that were checked against tabulated enthalpies (of metal halides, carbonyls and RuO₄), all four methods put the way from the gaseous precursor to the film too far uphill, by a mean 1.6 to 1.9 eV a molecule (47% to 57% of the mean size). Their spread doesn't show this error, and how it's shared among the steps is unknown."], "members": [{"member": "Al₃Sc(111)", "rev-vdW-DF2": 0.07, "r²SCAN+rVV10": 0.03, "optB88-vdW": -0.04, "RPBE": 0.28}, {"member": "Al₃Ta(110)", "rev-vdW-DF2": 0.64, "r²SCAN+rVV10": 0.68, "optB88-vdW": 0.58, "RPBE": 0.87}, {"member": "Al₃Ti(110)", "rev-vdW-DF2": 0.01, "r²SCAN+rVV10": 0.0, "optB88-vdW": -0.05, "RPBE": 0.24}, {"member": "Co(0001)", "rev-vdW-DF2": -0.65, "r²SCAN+rVV10": -0.59, "optB88-vdW": -0.75, "RPBE": -0.26}, {"member": "CoAl(110)", "rev-vdW-DF2": -0.93, "r²SCAN+rVV10": -1.01, "optB88-vdW": -1.01, "RPBE": -0.63}, {"member": "Cu(111)", "rev-vdW-DF2": -0.11, "r²SCAN+rVV10": -0.14, "optB88-vdW": -0.22, "RPBE": 0.22}, {"member": "D0₂₃-ZrAl₃(110)", "rev-vdW-DF2": 0.15, "r²SCAN+rVV10": 0.13, "optB88-vdW": 0.1, "RPBE": 0.35}, {"member": "IrAl(110)", "rev-vdW-DF2": -1.29, "r²SCAN+rVV10": -1.43, "optB88-vdW": -1.36, "RPBE": -1.0}, {"member": "Mo(110)", "rev-vdW-DF2": -0.63, "r²SCAN+rVV10": -0.65, "optB88-vdW": -0.73, "RPBE": -0.35}, {"member": "Mo(111)", "rev-vdW-DF2": -1.15, "r²SCAN+rVV10": -1.33, "optB88-vdW": -1.15, "RPBE": -0.68}, {"member": "Mo(321)", "rev-vdW-DF2": -1.16, "r²SCAN+rVV10": -1.28, "optB88-vdW": -1.18, "RPBE": -0.65}, {"member": "Ni(111)", "rev-vdW-DF2": -0.95, "r²SCAN+rVV10": -0.79, "optB88-vdW": -1.07, "RPBE": -0.53}, {"member": "NiAl(100)", "rev-vdW-DF2": -0.55, "r²SCAN+rVV10": -0.5, "optB88-vdW": -0.69, "RPBE": -0.44}, {"member": "NiAl(110)", "rev-vdW-DF2": -0.31, "r²SCAN+rVV10": -0.39, "optB88-vdW": -0.39, "RPBE": -0.04}, {"member": "Ni₂Al₃(10-11)", "rev-vdW-DF2": -0.04, "r²SCAN+rVV10": -0.01, "optB88-vdW": -0.17, "RPBE": 0.11}, {"member": "Pt(111)", "rev-vdW-DF2": -2.0, "r²SCAN+rVV10": -2.13, "optB88-vdW": -2.12, "RPBE": -1.54}, {"member": "Rh(100)", "rev-vdW-DF2": -1.75, "r²SCAN+rVV10": -1.86, "optB88-vdW": -1.85, "RPBE": -1.3}, {"member": "Rh(111)", "rev-vdW-DF2": -1.35, "r²SCAN+rVV10": -1.39, "optB88-vdW": -1.46, "RPBE": -0.91}, {"member": "Rh(211)", "rev-vdW-DF2": -2.0, "r²SCAN+rVV10": -2.14, "optB88-vdW": -2.07, "RPBE": -1.48}, {"member": "RhAl(110)", "rev-vdW-DF2": -0.95, "r²SCAN+rVV10": -1.01, "optB88-vdW": -1.03, "RPBE": -0.64}, {"member": "Ru(0001)", "rev-vdW-DF2": -1.04, "r²SCAN+rVV10": -1.07, "optB88-vdW": -1.13, "RPBE": -0.64}, {"member": "Ru(10-11)", "rev-vdW-DF2": -1.5, "r²SCAN+rVV10": -1.59, "optB88-vdW": -1.58, "RPBE": -1.08}, {"member": "Ru(10-15)", "rev-vdW-DF2": -1.69, "r²SCAN+rVV10": -1.8, "optB88-vdW": -1.75, "RPBE": -1.24}, {"member": "RuAl(100)", "rev-vdW-DF2": 1.08, "r²SCAN+rVV10": 1.31, "optB88-vdW": 0.99, "RPBE": 1.39}, {"member": "RuAl(110)", "rev-vdW-DF2": -0.94, "r²SCAN+rVV10": -1.01, "optB88-vdW": -1.03, "RPBE": -0.6}, {"member": "W(110)", "rev-vdW-DF2": -0.79, "r²SCAN+rVV10": -0.88, "optB88-vdW": -0.87, "RPBE": -0.53}, {"member": "γ-TiAl(110)", "rev-vdW-DF2": -0.28, "r²SCAN+rVV10": -0.33, "optB88-vdW": -0.35, "RPBE": -0.04}, {"member": "η₂-CuAl(001)", "rev-vdW-DF2": 0.3, "r²SCAN+rVV10": 0.53, "optB88-vdW": 0.12, "RPBE": 0.5}, {"member": "θ-CuAl₂(001)", "rev-vdW-DF2": 0.43, "r²SCAN+rVV10": 0.44, "optB88-vdW": 0.35, "RPBE": 0.63}, {"member": "θ-CuAl₂(101)", "rev-vdW-DF2": 0.21, "r²SCAN+rVV10": 0.13, "optB88-vdW": 0.17, "RPBE": 0.39}], "agreement": {"margin": 0.05, "all methods but RPBE": {"on_each_member's_sign": {"agree": 27, "disagree": 0, "too_close_to_tell": 3}, "on_each_pair's_order": {"agree": 412, "disagree": 3, "too_close_to_tell": 20}}, "all methods": {"on_each_member's_sign": {"agree": 24, "disagree": 2, "too_close_to_tell": 4}, "on_each_pair's_order": {"agree": 402, "disagree": 7, "too_close_to_tell": 26}}, "r²SCAN+rVV10 against rev-vdW-DF2": {"on_each_member's_sign": {"agree": 27, "disagree": 0, "too_close_to_tell": 3}, "on_each_pair's_order": {"agree": 418, "disagree": 2, "too_close_to_tell": 15}, "mean_difference": -0.0303, "mean_absolute_difference_as_percent_of_the_mean_size": 10.1, "mean_absolute_difference_in_changes_between_members_as_percent_of_their_mean_size": 11.6}, "optB88-vdW against rev-vdW-DF2": {"on_each_member's_sign": {"agree": 27, "disagree": 0, "too_close_to_tell": 3}, "on_each_pair's_order": {"agree": 417, "disagree": 0, "too_close_to_tell": 18}, "mean_difference": -0.0857, "mean_absolute_difference_as_percent_of_the_mean_size": 10.3, "mean_absolute_difference_in_changes_between_members_as_percent_of_their_mean_size": 4.2}, "RPBE against rev-vdW-DF2": {"on_each_member's_sign": {"agree": 25, "disagree": 1, "too_close_to_tell": 4}, "on_each_pair's_order": {"agree": 406, "disagree": 4, "too_close_to_tell": 25}, "mean_difference": 0.319, "mean_absolute_difference_as_percent_of_the_mean_size": 38.4, "mean_absolute_difference_in_changes_between_members_as_percent_of_their_mean_size": 14.3}}}]}